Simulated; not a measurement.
{"formula": "K6TeCl4", "space_group": "Cmcm", "property": "Bader charges", "method": {"name": "r²SCAN+rVV10, with Bader's analysis of the density", "program": "our DFT code", "known_error": "In our tests on over 100 crystals, our DFT code's and VASP's mean charges of an element differed by 0.01 e in the median, and by about 0.3 e at most, in perchlorates, where our DFT code's match a calculation with all the electrons."}, "notes": ["Sites are numbered by element in the order of the structure's list, and are given only where an element's atoms differ by 0.05 e or more.", "A Bader charge is not an oxidation state: in a salt it's usually smaller, and in an alloy it also counts how the atoms share the space.", "Our own script averages the atoms' charges, and gives any maximum of the density on a bond between two like atoms of a non-metal or metalloid to those atoms.", "The values leave out spin–orbit coupling.", "The remaining notes are on the crystal's structure and ground state.", "The gap in r²SCAN+rVV10 is typically 20 to 30% too narrow, by our tests."], "values": {"mean_charges_e": {"K": 0.82, "Te": -1.51, "Cl": -0.86}, "charges_of_unlike_sites_e": {"K1": 0.85, "K2": 0.79, "K3": 0.84, "K4": 0.81}, "mean_basin_volumes_Å3": {"K": 22.8, "Te": 68.1, "Cl": 39.9}}, "structure": {"cell": {"a": 4.655, "b": 14.172, "c": 22.413}, "sites": [["K", "4a", 0, 0, 0], ["K", "4c", 0, 0.1715, 0.25], ["K", "8f", 0, 0.2657, 0.5889], ["K", "8f", 0, 0.4529, 0.1606], ["Te", "4c", 0, 0.8412, 0.25], ["Cl", "8f", 0, 0.0939, 0.1234], ["Cl", "8f", 0, 0.3618, 0.0377]], "relaxed_in": "r²SCAN+rVV10", "starting_structure": "a calculated one from the Alexandria database"}, "ground_state": {"method": "r²SCAN+rVV10", "program": "our DFT code", "energy_above_hull_meV_per_atom": 37, "magnetic_order": "none"}, "run_times": {"this_property": ["Our DFT code, r²SCAN+rVV10 single point with Bader charges (22 atoms, 54 k-points): 39 s on 16 vCPUs (Intel Xeon)."]}}